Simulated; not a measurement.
{"formula": "Ag12Ga6Al", "space_group": "R-3", "property": "relaxed structure and formation energy", "method": {"name": "r²SCAN", "program": "dft", "known_error": "On alloys and other crystals with few anions or none in our tests, it missed measured formation enthalpies by 0.05 eV per atom and volumes by 1.5% on average. Its competing phases and elements may have used any of our builds. Put on one zero, their energies agreed within 0.13 meV per atom in nine of ten, but about one magnetic run in fifty ended in another state."}, "notes": ["A learned potential took the relaxation's first steps, and DFT finished it. No distortion of lower symmetry was looked for, except any that an order of spins or orbitals brings, so the crystal may be unstable against one.", "The hull is built from a list of measured and predicted phases of these elements, in the same method. Most of those were relaxed by a learned potential and then loosely by DFT, which in a few left the potential's cell as it was.", "In our tests the cohesive energies of 22 transition metals missed by 0.4 eV per atom on average, and a compound carries its elements' errors in proportion.", "The states at the Fermi level are averaged over about 0.1 eV.", "A label such as Ag1 counts that element's sites, in the structure's order.", "The formation energy is relative to fcc Ag, α-Ga and fcc Al.", "Our list of phases has no other structure of this formula, so none was compared."], "values": {"formation_energy_eV_per_atom": 0.029, "energy_above_hull_meV_per_atom": 53, "cohesive_energy_eV_per_atom": 2.87, "band_gap_eV": 0.0, "states_at_fermi_level_per_eV_per_atom": 0.26, "unenhanced_sommerfeld_coefficient_mJ_per_K2_per_mol_of_atoms": 0.62, "density_g_per_cm3": 9.0, "volume_Å3_per_atom": 16.89, "magnetic_order": "none", "dimensions_of_bonding": 3, "is_polar": false, "nearest_neighbours_Å": {"Ag–Ga": 2.79, "Ag–Al": 2.84}, "neighbours": {"Ag1": "4 Ga (1 at 2.82, 1 at 2.85 and 2 at 2.88 Å), 7 Ag at 2.85 to 2.93 Å and 1 Al at 2.90 Å [cuboctahedron]", "Ag2": "5 Ga at 2.79 to 3.02 Å, 1 Al at 2.84 Å and 6 Ag at 2.84 to 2.92 Å [cuboctahedron]", "Ga": "9 Ag at 2.79 to 3.02 Å and 3 Ga (2 at 2.90 and 1 at 2.92 Å) [cuboctahedron]", "Al": "12 Ag (6 at 2.84 and 6 at 2.90 Å) [cuboctahedron]"}, "lowest_mixture_of_other_formulas": [{"formula": "Ag3Ga", "space_group": "R3", "share_of_atoms": 0.561, "formation_energy_eV_per_atom": -0.014, "structure_is_by_analogy": true}, {"formula": "Ag4Al", "space_group": "P2_13", "share_of_atoms": 0.263, "formation_energy_eV_per_atom": -0.062, "structure_is_by_analogy": true}, {"formula": "Ga", "share_of_atoms": 0.175}], "energy_above_that_mixture_meV_per_atom": 53}, "structure": {"cell": {"a": 12.428, "c": 7.199}, "sites": [["Ag", "18f", 0.0133, 0.1386, 0.6686], ["Ag", "18f", 0.0716, 0.5671, 0.6639], ["Ga", "18f", 0.0319, 0.2789, 0.3405], ["Al", "3a", 0, 0, 0]], "relaxed_in": "r²SCAN", "before_relaxation": {"source": "a calculated one from the Alexandria database", "space_group": "R-3", "cell": {"a": 12.57, "c": 7.299}, "sites": [["Ag", "18f", 0.0128, 0.1386, 0.6686], ["Ag", "18f", 0.0715, 0.5635, 0.6661], ["Ga", "18f", 0.0305, 0.2798, 0.3412], ["Al", "3a", 0, 0, 0]]}}, "notes_on_the_results": {"notes": ["No lower state came from starting with parallel spins."]}, "run_times": {"relaxation_and_ground_state": ["The learned potential PET-MAD, first guess at the structure, which DFT may not use (19 atoms): 13 s on 4 vCPUs (AMD EPYC).", "r²SCAN single point, 2 runs (19 atoms): 19 s (5×5×5 k-mesh, light settings) and 28 s (28 k-points, spin-polarised) on 4 vCPUs (Intel Xeon).", "r²SCAN single point, 3 runs (19 atoms): from 7 s (5×5×5 k-mesh, spin-polarised, light settings) to 22 s (256 k-points) on 16 vCPUs, summing to 41 s.", "r²SCAN relaxation, 2 runs (19 atoms, 5 steps): 20 s (135 k-points) and 34 s (256 k-points) on 16 vCPUs (Intel Xeon).", "r²SCAN single point with band energies (19 atoms, 175 k-points, bands at 149 k-points): 46 s on 16 vCPUs (Intel Xeon).", "Together these used 42 vCPU-minutes."]}}